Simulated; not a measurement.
{"material": "amorphous SiO₂/largely crystalline HfO₂ with an oxide layer of 75% Ta and 25% Sc", "family": "dipole layers between amorphous silica and largely crystalline hafnia", "design": {"dopant": "Sc", "codopant": "Ta", "share": 75}, "added_cations_1e14_per_cm2": {"Sc": 1.81, "Ta": 5.44}, "method": "Learned potentials made this structure. NEP89 quenched the two films, and PET-MAD relaxed them, and then, with every mass set to 25 u, melted the middle of the stack at 5000 K, held it at 3200 K for 4.5 ps, cooled it to 1400 K in 9 ps and then to 100 K, and relaxed it. r²SCAN at 500 eV (PAW, Γ point, dipole correction) then relaxed it for up to 12 steps, towards 0.12 eV/Å. Atoms tagged 0 stayed where the potentials put them, and those tagged 2 moved as one body. The undoped stacks' and crystalline oxides' values were calculated beforehand in the DFT code, with the same PAW files. A threshold shift is the vacuum step of a blank, which is the same stack with a layer of HfO₂, less this stack's.", "check_against_measurements": "This method missed its check: for six elements, differences between mean shifts were 0.32 V off, where 0.25 was allowed and predicting no change gives 0.44. That supports a large change's direction, and not its size. The other quantities are unchecked. Measured with Sc alone, in other stacks: −0.05 V for a whole film of its oxide, with fixed charge taken out (Adachi et al., ECS Transactions 11(4), 157, 2007).", "limits": "There is no silicon channel, gate metal or fixed charge, and the layer was put at the interface by hand. The potentials have no explicit long-range electrostatics. PET-MAD's energies favour large dipoles more than r²SCAN's do, so it probably exaggerates differences between layers. The slab's free faces can set its gap. The melt's height is fixed by an assumed volume for each oxide, which the added thickness mostly repeats.", "note": "This is one small glass. Its step scatters from glass to glass by 0.6 to 1.2 V, depending on the layer, so only the mean of many is a prediction. A state's shares are as the DFT code divides it among the atoms, and another division would give other shares.", "zero_of_the_shifts": "The blank only adds HfO₂ to HfO₂, which should shift nothing, yet its vacuum step lies 0.26 ± 0.05 V from that of the stack with no layer, for an unknown cause. So the zero of these shifts is unsure by about that much, and those from the blank were mostly more negative than the measured ones. This layer's mean shift is negative from the blank and positive from the stack with no layer, so the calculation doesn't show which way it moves a threshold.", "threshold_shift_of_all_cells_V": {"mean": -0.075, "standard_error": 0.071, "cells": 124, "mean_from_the_stack_with_no_layer": 0.193}, "r2SCAN": {"vacuum_step_hafnia_less_silica_eV": -2.164, "slab_gap_eV": 3.531, "highest_filled_state_shares": {"Si": 0.01, "O": 0.94, "Hf": 0.04, "Ta": 0.0, "Sc": 0.01}, "lowest_empty_state_shares": {"Si": 0.0, "O": 0.38, "Hf": 0.46, "Ta": 0.15, "Sc": 0.0}, "threshold_shift_V": 0.746, "largest_force_left_eV_per_angstrom": 0.076, "dopants": {"Sc": {"effective_coordination_number": 4.3, "oxygen_bond_angstrom": 2.022, "share_of_its_oxygens_on_Si": 0.78, "share_of_its_oxygens_on_Hf": 0.11}, "Ta": {"effective_coordination_number": 5.61, "oxygen_bond_angstrom": 1.976, "share_of_its_oxygens_on_Si": 0.32, "share_of_its_oxygens_on_Hf": 0.71}}, "Si_O_Si_bridges": 40, "oxygens_on_one_Si": 16, "O_O_bonds": 0}, "structure_from_the_learned_potentials": {"cell_angstrom": [10.5, 10.5, 30.0], "elements": "Si O O Si Si Si Si O O Si Si O Si O O O O O O Si O O Si O O O O Si O Si O Si O O O O O O Si O O O Si O Si O Si Si O Si O Si Si O O Si O O O O O O O Si O Si O O O O O O O O O Hf Hf Hf O O O Hf O Hf O Hf O Hf Hf Hf O O O Hf O O Hf Hf O O Hf Hf O O O Hf O O Hf O O Hf O O O O O Hf Hf O O Hf O O Hf O O Hf Hf O O O O O O O O O O O Hf O O O Ta O O Sc O Ta O O O Ta O O O Sc O Ta Ta O O O Ta O O O O O", "tags": "00011000001101010111011001100101111101110100111110001101111001001010101012121222221222212211211211212121112211121121212211221222211121121121112211111111111111111111111111", "positions_angstrom": [[0.76, 0.581, 6.167], [4.452, 4.374, 8.333], [8.65, 3.185, 7.056], [1.814, 8.88, 16.336], [9.774, 4.492, 10.863], [4.683, 7.5, 6.866], [5.706, 1.906, 6.259], [0.191, 9.733, 6.873], [2.17, 0.05, 5.514], [8.631, 1.666, 6.467], [6.062, 6.642, 10.783], [5.63, 6.324, 14.604], [9.533, 9.768, 8.016], [0.748, 6.873, 13.814], [4.379, 6.017, 6.253], [0.698, 3.878, 11.374], [1.183, 1.844, 7.092], [1.71, 0.09, 11.128], [8.527, 3.64, 11.421], [7.208, 0.079, 14.062], [5.341, 3.475, 5.995], [5.81, 0.156, 9.938], [6.978, 3.787, 11.858], [3.704, 10.429, 7.769], [3.813, 7.754, 8.222], [4.343, 0.472, 12.067], [9.8, 6.02, 11.474], [9.352, 4.511, 7.66], [2.787, 3.875, 6.356], [2.077, 4.583, 11.883], [4.206, 8.718, 5.876], [9.077, 5.811, 15.139], [10.328, 9.764, 9.456], [5.111, 3.319, 19.207], [9.156, 0.042, 18.838], [6.857, 0.399, 12.516], [7.197, 1.58, 5.716], [4.468, 6.896, 10.51], [3.17, 4.414, 9.353], [6.265, 5.087, 11.217], [8.646, 0.603, 7.709], [3.357, 4.182, 10.951], [1.56, 3.396, 7.303], [2.054, 3.38, 8.849], [3.187, 7.218, 9.577], [2.316, 4.513, 13.513], [0.504, 6.882, 12.199], [2.995, 1.047, 11.315], [2.117, 8.353, 9.949], [7.62, 7.162, 8.015], [9.89, 1.242, 5.474], [4.726, 0.668, 8.799], [5.796, 0.891, 11.436], [2.51, 2.11, 12.445], [8.622, 8.436, 8.012], [0.955, 9.301, 10.533], [7.031, 6.854, 9.485], [3.621, 1.402, 9.831], [3.982, 1.137, 15.506], [9.582, 4.357, 9.256], [0.354, 4.46, 7.024], [6.449, 7.66, 11.943], [4.675, 0.869, 5.54], [4.265, 4.461, 6.708], [7.73, 1.285, 14.954], [3.661, 10.243, 6.144], [2.447, 5.848, 9.15], [8.454, 5.859, 7.431], [1.882, 6.201, 11.661], [5.608, 1.663, 7.876], [6.103, 2.498, 11.352], [6.298, 7.531, 7.128], [9.862, 2.359, 16.525], [6.479, 1.507, 24.524], [4.825, 1.574, 20.885], [5.041, 1.506, 22.998], [4.117, 5.004, 17.919], [10.296, 5.002, 22.994], [6.153, 10.255, 22.712], [8.924, 5.0, 24.462], [3.627, 6.762, 22.519], [10.291, 1.506, 22.995], [7.873, 4.929, 20.079], [5.038, 8.508, 23.004], [3.625, 10.259, 22.516], [7.626, 10.255, 24.096], [8.885, 3.246, 22.511], [2.779, 7.025, 20.406], [7.629, 6.754, 24.097], [7.63, 3.251, 24.094], [9.127, 9.719, 16.206], [3.651, 6.939, 18.66], [3.668, 8.511, 24.476], [3.078, 2.459, 14.33], [5.789, 8.788, 17.382], [8.879, 6.756, 22.512], [9.234, 6.626, 20.388], [8.207, 10.006, 20.482], [1.227, 8.506, 24.523], [10.273, 4.782, 14.829], [2.376, 6.756, 24.101], [8.987, 3.182, 20.347], [6.162, 3.254, 22.703], [7.505, 1.583, 20.583], [7.567, 7.982, 20.103], [3.366, 3.056, 20.303], [0.913, 3.254, 22.703], [6.485, 5.002, 24.524], [0.687, 0.052, 19.597], [4.678, 3.528, 14.243], [9.089, 6.316, 18.353], [2.378, 3.254, 24.098], [2.161, 9.155, 20.13], [3.345, 5.265, 16.109], [0.905, 6.756, 22.71], [4.546, 8.349, 20.759], [0.903, 10.257, 22.71], [5.795, 7.963, 19.112], [2.374, 10.257, 24.1], [8.92, 8.506, 24.467], [10.364, 3.379, 18.936], [3.806, 10.33, 20.314], [3.669, 1.506, 24.473], [3.634, 3.252, 22.515], [7.459, 4.83, 18.051], [6.154, 6.757, 22.713], [1.232, 5.003, 24.524], [10.29, 8.507, 22.996], [5.045, 5.003, 23.0], [6.505, 0.937, 17.356], [5.968, 6.035, 18.534], [9.934, 8.681, 20.83], [8.876, 10.257, 22.509], [3.401, 5.077, 20.529], [9.673, 7.032, 16.091], [6.48, 8.505, 24.526], [10.146, 1.349, 20.878], [0.887, 5.113, 17.121], [1.227, 1.509, 24.525], [2.31, 1.267, 20.372], [8.552, 0.907, 16.785], [8.439, 6.722, 13.99], [3.673, 5.005, 24.468], [8.919, 1.501, 24.469], [6.029, 4.594, 14.931], [5.959, 9.807, 14.872], [0.853, 6.746, 19.578], [9.852, 8.66, 14.733], [7.903, 5.03, 15.981], [4.917, 10.347, 16.569], [8.218, 9.331, 13.786], [7.101, 3.999, 13.477], [1.747, 7.204, 16.16], [0.363, 6.847, 17.7], [5.743, 4.203, 16.835], [1.23, 1.103, 17.994], [3.324, 9.305, 16.64], [6.778, 7.805, 13.787], [2.685, 3.562, 18.417], [6.146, 1.64, 19.176], [1.622, 5.382, 15.172], [4.357, 0.592, 18.459], [0.889, 8.781, 17.739], [6.22, 10.126, 19.789], [0.894, 2.872, 17.456], [1.791, 3.254, 15.651], [0.284, 8.44, 11.761], [7.702, 2.852, 18.508], [10.153, 4.924, 21.01], [1.125, 9.565, 15.092]]}, "structure_after_r2SCAN": {"cell_angstrom": [10.5, 10.5, 30.0], "elements": "Si O O Si Si Si Si O O Si Si O Si O O O O O O Si O O Si O O O O Si O Si O Si O O O O O O Si O O O Si O Si O Si Si O Si O Si Si O O Si O O O O O O O Si O Si O O O O O O O O O Hf Hf Hf O O O Hf O Hf O Hf O Hf Hf Hf O O O Hf O O Hf Hf O O Hf Hf O O O Hf O O Hf O O Hf O O O O O Hf Hf O O Hf O O Hf O O Hf Hf O O O O O O O O O O O Hf O O O Ta O O Sc O Ta O O O Ta O O O Sc O Ta Ta O O O Ta O O O O O", "tags": "00011000001101010111011001100101111101110100111110001101111001001010101012121222221222212211211211212121112211121121212211221222211121121121112211111111111111111111111111", "positions_angstrom": [[0.76, 0.581, 6.167], [4.452, 4.374, 8.333], [8.65, 3.185, 7.056], [1.6, 8.58, 16.297], [9.735, 4.409, 10.854], [4.683, 7.5, 6.866], [5.706, 1.906, 6.259], [0.191, 9.733, 6.873], [2.17, 0.05, 5.514], [8.631, 1.666, 6.467], [6.038, 6.567, 10.745], [5.449, 6.053, 14.56], [9.533, 9.768, 8.016], [0.626, 6.685, 13.802], [4.379, 6.017, 6.253], [0.654, 3.786, 11.358], [1.183, 1.844, 7.092], [1.685, 0.004, 11.126], [8.493, 3.529, 11.381], [7.03, -0.132, 14.023], [5.341, 3.475, 5.995], [5.77, 0.078, 9.919], [6.937, 3.683, 11.781], [3.704, 10.429, 7.769], [3.813, 7.754, 8.222], [4.282, 0.412, 12.042], [9.739, 5.927, 11.475], [9.352, 4.511, 7.66], [2.787, 3.875, 6.356], [2.039, 4.472, 11.862], [4.206, 8.718, 5.876], [8.899, 5.572, 15.069], [10.315, 9.726, 9.461], [4.884, 2.934, 19.119], [8.897, -0.322, 18.769], [6.775, 0.307, 12.496], [7.197, 1.58, 5.716], [4.443, 6.783, 10.465], [3.169, 4.408, 9.348], [6.272, 5.009, 11.149], [8.646, 0.603, 7.709], [3.342, 4.137, 10.942], [1.56, 3.396, 7.303], [2.054, 3.38, 8.849], [3.173, 7.18, 9.548], [2.247, 4.363, 13.496], [0.456, 6.768, 12.181], [2.95, 0.985, 11.269], [2.097, 8.288, 9.956], [7.62, 7.162, 8.015], [9.89, 1.242, 5.474], [4.726, 0.668, 8.799], [5.74, 0.814, 11.407], [2.427, 2.053, 12.37], [8.622, 8.436, 8.012], [0.923, 9.22, 10.534], [7.032, 6.848, 9.486], [3.602, 1.385, 9.817], [3.784, 0.846, 15.443], [9.582, 4.357, 9.256], [0.354, 4.46, 7.024], [6.331, 7.569, 11.946], [4.675, 0.869, 5.54], [4.265, 4.461, 6.708], [7.488, 1.056, 14.972], [3.661, 10.243, 6.144], [2.418, 5.825, 9.12], [8.454, 5.859, 7.431], [1.838, 6.093, 11.665], [5.608, 1.663, 7.876], [6.054, 2.411, 11.271], [6.298, 7.531, 7.128], [9.632, 2.125, 16.402], [6.126, 1.108, 24.441], [4.545, 1.193, 20.806], [4.688, 1.106, 22.915], [3.944, 4.638, 17.836], [9.944, 4.602, 22.911], [5.801, 9.855, 22.628], [8.571, 4.6, 24.379], [3.275, 6.362, 22.436], [9.938, 1.106, 22.912], [7.603, 4.536, 19.971], [4.686, 8.108, 22.921], [3.273, 9.86, 22.433], [7.274, 9.855, 24.013], [8.533, 2.846, 22.428], [2.541, 6.652, 20.322], [7.276, 6.354, 24.014], [7.277, 2.851, 24.011], [8.931, 9.486, 16.146], [3.445, 6.564, 18.595], [3.315, 8.111, 24.393], [2.936, 2.226, 14.287], [5.569, 8.439, 17.27], [8.527, 6.356, 22.429], [8.945, 6.237, 20.3], [7.928, 9.609, 20.387], [0.874, 8.107, 24.44], [10.11, 4.563, 14.737], [2.024, 6.356, 24.018], [8.739, 2.788, 20.242], [5.81, 2.854, 22.62], [7.234, 1.192, 20.507], [7.291, 7.589, 19.99], [3.122, 2.682, 20.192], [0.56, 2.854, 22.62], [6.132, 4.602, 24.441], [0.442, -0.298, 19.489], [4.564, 3.233, 14.178], [8.87, 5.943, 18.276], [2.026, 2.854, 24.014], [1.903, 8.789, 20.025], [3.172, 4.95, 16.064], [0.553, 6.356, 22.627], [4.275, 7.97, 20.682], [0.551, 9.857, 22.627], [5.529, 7.593, 18.991], [2.022, 9.857, 24.017], [8.567, 8.106, 24.384], [10.137, 3.04, 18.85], [3.549, 9.951, 20.22], [3.317, 1.107, 24.39], [3.282, 2.853, 22.432], [7.265, 4.457, 17.947], [5.802, 6.357, 22.63], [0.88, 4.604, 24.44], [9.938, 8.107, 22.913], [4.693, 4.604, 22.917], [6.275, 0.568, 17.302], [5.776, 5.683, 18.412], [9.629, 8.283, 20.762], [8.523, 9.857, 22.426], [3.222, 4.702, 20.455], [9.485, 6.772, 16.052], [6.127, 8.105, 24.444], [9.86, 0.967, 20.794], [0.69, 4.816, 17.056], [0.874, 1.11, 24.442], [2.041, 0.901, 20.254], [8.344, 0.652, 16.762], [8.264, 6.516, 13.952], [3.32, 4.605, 24.386], [8.567, 1.101, 24.386], [5.892, 4.331, 14.856], [5.759, 9.552, 14.777], [0.62, 6.381, 19.534], [9.644, 8.42, 14.677], [7.741, 4.758, 15.905], [4.7, 10.028, 16.486], [8.028, 9.119, 13.74], [7.0, 3.825, 13.406], [1.571, 6.904, 16.152], [0.147, 6.524, 17.658], [5.585, 3.846, 16.749], [0.945, 0.773, 17.875], [3.111, 8.994, 16.591], [6.575, 7.595, 13.799], [2.469, 3.207, 18.319], [5.899, 1.26, 19.098], [1.446, 5.148, 15.105], [4.11, 0.244, 18.377], [0.66, 8.475, 17.688], [5.938, 9.738, 19.711], [0.669, 2.562, 17.351], [1.589, 2.98, 15.567], [0.261, 8.333, 11.752], [7.502, 2.451, 18.409], [9.855, 4.531, 20.928], [0.931, 9.273, 15.053]]}, "run_times": ["melt and quench of 2 cells with the learned potential PET-MAD, 64 runs (170 atoms): 2,195 to 5,505 s each on 4 vCPUs (AMD EPYC, Intel Xeon).", "r²SCAN relaxation, 126 runs (170 atoms): 146 to 971 s each on 16 vCPUs (AMD EPYC, Intel Xeon).", "HSE06 single point, 4 runs (170 atoms): 446 to 531 s each on 16 vCPUs (AMD EPYC)."]}